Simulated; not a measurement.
{"formula": "LaPdAs2", "space_group": "Cmcm", "property": "orbital make-up of the electronic states", "method": {"name": "r²SCAN, with Löwdin's projections of the states", "program": "our DFT code", "known_error": "In our tests on 61 crystals, our DFT code and VASP agreed within 0.05 eV on a centre and 1 point on a share nine times in ten, but another choice of orbitals often changes a share by 10 to 60% of itself, and typically moves a centre by 0.1 eV, or by 0.3 for an early metal's d and 0.7 for a metal's p."}, "notes": ["Our DFT code projects the states on free atoms' orbitals, made orthogonal by Löwdin's method, and our own script averages over energy, so counts and shares are approximate.", "A shell's centre is the mean energy of the middle 80% of its filled states, over all its element's atoms, and its marks are the means around their 10% and 90% points. Its count includes its share of the bonds, so a formally empty shell has one too.", "Energies are from the Fermi level, and states are counted down to −12 eV, or −17 for La 5d, As 4s and As 4p. A shell may have gaps between its marks, so its centre is a mean and needn't be a level. Weight in a distant band can pull a mark far out, and the centre too.", "Densities of states are of both spins, and are converged to about 5%, except beside narrow peaks and in dips. Those at the Fermi level are averaged over about 0.1 eV, so beside a steep edge they take in its tail.", "The rest of the states lies in shells that aren't named, such as most elements' outer s, or in no orbital, as between the atoms. Most metals' empty p shells aren't projected on, so their neighbours' counts and shares take in part of that weight.", "The d shell of La is wide enough to take in part of the neighbours' states, so its weight in the filled states and at the Fermi level can be too high.", "The f shell of La is empty in the free atom, so its count is mixed in from other states, and its weight in the filled states and at the Fermi level depends much on the projection."], "caution": "The crystal's structure or ground state is in some doubt; see the notes after the results.", "values": {"filled_shells": {"La 5d": {"electrons_per_atom": 2.0, "centre_eV": null, "lower_mark_eV": null, "upper_mark_eV": -0.7}, "La 4f": {"electrons_per_atom": 0.2, "centre_eV": -1.7, "lower_mark_eV": -5.1, "upper_mark_eV": -0.2}, "Pd 4d": {"electrons_per_atom": 9.2, "centre_eV": -3.8, "lower_mark_eV": -5.4, "upper_mark_eV": -1.8}, "As 4s": {"electrons_per_atom": 1.6, "centre_eV": -11.27, "lower_mark_eV": -12.9, "upper_mark_eV": -5.0}, "As 4p": {"electrons_per_atom": 3.5, "centre_eV": -3.66, "lower_mark_eV": -6.3, "upper_mark_eV": -1.0}}, "states_at_the_fermi_level_per_eV_per_atom": 0.4, "mean_states_per_eV_per_atom_in_ranges_from_the_fermi_level": {"−1.5 to 0 eV": 0.42, "−0.3 to 0 eV": 0.38, "0 to 0.3 eV": 0.37, "0 to 1.5 eV": 0.52}, "shares_at_the_fermi_level_percent": {"As 4p": 44, "Pd 4d": 21, "La 5d": 17, "La 4f": 8, "As 4s": 5, "the rest": 4}, "states_at_the_fermi_level_per_eV_per_atom_of_its_element": {"La 5d": 0.27, "La 4f": 0.13, "Pd 4d": 0.34, "As 4s": 0.044, "As 4p": 0.35}}, "structure": {"cell": {"a": 4.44, "b": 16.433, "c": 4.76}, "sites": [["La", "4c", 0, 0.1092, 0.25], ["Pd", "4c", 0, 0.3173, 0.25], ["As", "4c", 0, 0.4692, 0.25], ["As", "4c", 0, 0.7459, 0.25]], "relaxed_in": "r²SCAN", "starting_structure": "a calculated one from the Alexandria database"}, "ground_state": {"method": "r²SCAN", "program": "our DFT code", "energy_above_hull_meV_per_atom": 65, "magnetic_order": "none"}, "notes_on_the_results": {"notes": ["Part of La 5d lies far down, among the s bands, which pull its lower mark down to −9.6 eV, and can pull its centre too, which comes out at −3.14 eV, so neither is given as a value.", "Within 1.5 eV of the Fermi level the density of states, per eV and atom and averaged over about 0.1 eV, is highest (1.03) at the upper end of that range. Within 1.5 eV of the Fermi level it is lowest (0.32) at −0.60 eV.", "The remaining notes are on the crystal's structure and ground state.", "Learned potentials relaxed some other structures of this formula and put them higher, and DFT didn't calculate them, so one may still be lower."]}, "run_times": {"this_property": ["Our DFT code, r²SCAN single point with density of states (8 atoms, 8×8×8 k-mesh, 3,150-point k-mesh for the density of states): 38 s on 16 vCPUs (AMD EPYC)."]}}